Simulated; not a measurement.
{"formula": "CuAs2O4", "space_group": "P4_2/mbc", "property": "relaxed structure and ground state", "method": {"name": "LDA", "program": "dft", "in_general": "The crystal is relaxed with density functional theory in a plane-wave PAW code, using LDA, the local density approximation, with spin. DFT starts from a learned potential's guess (PET-MAD or PET-OMat) where that lies near the starting structure, and from the starting structure too where the guess goes far. A few collinear magnetic orders are tried wherever a moment survives, and the relaxation keeps the starting symmetry unless such an order lowers it. All this is at 0 K, for perfectly ordered crystals, without zero-point energy, spin–orbit coupling, a Hubbard U or long-range dispersion forces.", "caveats": ["Its PAW files were made for PBE, and in tests two programs' LDA formation energies typically differed by 0.01 eV per atom, and by 0.02 in oxides."]}, "caution": "Some of these results are doubtful; see the notes after them.", "structure": {"cell": {"a": 8.43, "c": 5.506}, "sites": [["Cu", "4d", 0, 0.5, 0.25], ["As", "8h", 0.159, 0.1979, 0], ["O", "8g", 0.1998, 0.6998, 0.25], ["O", "8h", 0.1256, 0.4053, 0]], "relaxed_in": "LDA", "starting_structure": "a measured one from the Crystallography Open Database", "before_relaxation": {"space_group": "P4_2/mbc", "cell": {"a": 8.592, "c": 5.573}, "sites": [["Cu", "4d", 0, 0.5, 0.25], ["As", "8h", 0.1613, 0.2008, 0], ["O", "8g", 0.2034, 0.7034, 0.25], ["O", "8h", 0.1246, 0.4029, 0]]}}, "values": {"volume_Å3_per_atom": 13.98, "density_g_per_cm3": 4.71, "formation_energy_eV_per_atom": -1.2, "band_gap_eV": 0.7, "least_direct_gap_eV": 0.7, "magnetic_order": "antiferromagnetic", "net_spin_moment_μB_per_formula_unit": 0.0, "largest_atomic_spin_moment_μB": 0.59}, "measured": ["Measured at an unlisted temperature: a = 8.592 Å and c = 5.573 Å (Pertlik, Mineralogy and Petrology, 1975; COD 9009582). The relaxed volume is 4.9% smaller. In the measured cell, the relaxed fractional coordinates put every atom within 0.05 Å of its measured place."], "notes_on_the_results": {"notes": ["Relaxed CuAs₂O₄: space group P4_2/mbc, 28 atoms in the primitive cell, 13.98 Å³ per atom, 4.71 g/cm³", "Neighbours: Cu has 6 O (4 at 1.91 and 2 at 2.38 Å) [CuO₆ octahedron, uneven bonds, angles 84 to 96°]. As has 3 O (1 at 1.77 and 2 at 1.82 Å) [AsO₃ trigonal pyramid]. O1 has 2 As at 1.82 Å (126° apart) and 1 Cu at 2.38 Å. O2 has 1 As at 1.77 Å and 2 Cu at 1.91 Å. The shortest Cu–Cu distance is 2.75 Å.", "Formation energy: −1.200 eV per atom, from fcc Cu (space group Fm-3m), grey As (space group R-3m) and O₂ molecules.", "Magnetism: undecided, since the lowest states are too close to rank with confidence. One has a net moment of 1.0 μB per formula unit, and the results here are for another, which is antiferromagnetic, with no net moment. Spins are opposed in half of the Cu–Cu pairs at 2.75 Å. The spins form (001) layers 2.8 Å apart, two up and two down. The moments within atomic spheres, whose radii are about 0.4 of each atom's shortest bond and so grow with it, are Cu ±0.59; O2 ±0.14 and 0.00 μB.", "This is the lowest state found from 11 collinear starts. On the structure relaxed from parallel spins, rougher runs with fewer k-points give the states these energies in meV per Cu, by the share of Cu–Cu pairs that are opposed: parallel, 0; this order (half at 2.75 Å and none at 5.95 Å), +1.6; half at 2.75 Å and half at 5.95 Å, +1.6; half at 2.75 Å and all at 5.95 Å, +1.8; all at 2.75 Å and all at 5.95 Å, +10.3. With each relaxed and with the full k-points, this state lies 0.9 meV per Cu below parallel spins. The gap depends on the order: in LDA and on the same k-points, the other state, with a net moment of 1.0 μB per formula unit, has a gap that is 0.21 eV narrower. The list leaves out further states, from +3.2 up.", "By our own fit to the orders' energies, the couplings compete. So a non-collinear order, which this search leaves out, may be lower on the undistorted crystal, although this order's distortion can make up for that.", "This order strains the crystal by up to 2.7% and shifts atoms by up to 0.10 Å, which is averaged out in the structure above.", "Band gap (LDA): 0.70 eV, direct. That is in the zone of the magnetic cell, which is twice as large as the crystal's primitive cell and folds its bands."], "on_the_method": {"caveats": ["By our own fit to the orders' energies, the couplings compete. So a non-collinear order, which this search leaves out, may be lower on the undistorted crystal, although this order's distortion can make up for that."]}}, "run_times": {"this_calculation": ["LDA single point, 10 runs (28 atoms): from 26 s to 1.7 min (both of those: 45 k-points, spin-polarised, light settings) on 4 vCPUs (Intel Xeon), summing to 6.9 min.", "LDA single point, 9 runs (spin-polarised): from 9 s (56 atoms, 3×3×3 k-mesh, light settings) to 41 s (56 atoms, 64 k-points) on 16 vCPUs, summing to 2.9 min.", "LDA relaxation, 2 runs (spin-polarised): 34 s (28 atoms, 54 k-points, 8 steps) and 62 s (56 atoms, 36 k-points, 11 steps) on 16 vCPUs (Intel Xeon).", "LDA single point with band energies, 4 runs (56 atoms, 64 k-points, spin-polarised): from 50 s (bands at 10 k-points) to 2.2 min (bands at 66 k-points) on 16 vCPUs, summing to 5.2 min.", "Together these used 3.0 vCPU-hours."]}}